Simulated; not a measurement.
{"formula": "Zn3Ga13", "space_group": "Cm", "property": "Bader charges", "method": {"name": "r²SCAN, with Bader's analysis of the density", "program": "our DFT code", "known_error": "In our tests on over 100 crystals, our DFT code's and VASP's mean charges of an element differed by 0.01 e in the median, and by about 0.3 e at most, in perchlorates, where our DFT code's match a calculation with all the electrons."}, "notes": ["Sites are numbered by element in the order of the structure's list, and are given only where an element's atoms differ by 0.05 e or more.", "A Bader charge is not an oxidation state: in a salt it's usually smaller, and in an alloy it also counts how the atoms share the space.", "Our own script averages the atoms' charges, and gives any maximum of the density on a bond between two like atoms of a non-metal or metalloid to those atoms.", "Electrons between the atoms, as in an electride, count as an atom's unless the density has a maximum there."], "values": {"mean_charges_e": {"Zn": 0.01, "Ga": 0.0}, "charges_of_unlike_sites_e": {"Ga1": -0.06, "Ga2": 0.04, "Ga3": 0.04, "Ga4": 0.0, "Ga5": 0.0, "Ga6": -0.01, "Ga7": -0.01, "Ga8": -0.01, "Ga9": 0.0}, "mean_basin_volumes_Å3": {"Zn": 15.6, "Ga": 18.0}}, "structure": {"cell": {"a": 10.579, "b": 10.178, "c": 5.401, "beta": 104.82}, "sites": [["Zn", "2a", 0, 0, 0], ["Zn", "2a", 0.0005, 0, 0.5028], ["Zn", "2a", 0.231, 0, 0.3676], ["Ga", "2a", 0.2394, 0, 0.8725], ["Ga", "2a", 0.4993, 0, 0.4975], ["Ga", "2a", 0.5022, 0, -0.0003], ["Ga", "2a", 0.771, 0, 0.6374], ["Ga", "2a", 0.7715, 0, 0.1374], ["Ga", "4b", 0.2251, 0.238, 0.1152], ["Ga", "4b", 0.2237, 0.2381, 0.6127], ["Ga", "4b", 0.486, 0.255, 0.2429], ["Ga", "4b", 0.4849, 0.2532, 0.7428]], "relaxed_in": "r²SCAN", "starting_structure": "a calculated one from the Alexandria database"}, "ground_state": {"method": "r²SCAN", "program": "our DFT code", "energy_above_hull_meV_per_atom": 103, "magnetic_order": "none"}, "run_times": {"this_property": ["Our DFT code, r²SCAN single point with Bader charges (16 atoms, 324 k-points): 44 s on 16 vCPUs (AMD EPYC)."]}}